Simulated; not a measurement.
{"formula": "Li2TlSb", "space_group": "Fm-3m", "property": "effective masses", "method": {"name": "r²SCAN without spin–orbit coupling or phonons, as the bare bands' conductivity masses, averaged over each edge's carriers at 300 K", "program": "The DFT code and BoltzTraP2 26.3.1", "known_error": "In our tests on two lead chalcogenides, of whose gaps spin–orbit coupling takes much, masses without it were about four times the measured ones or more."}, "notes": ["The distance to the next band is the least at one k-point, among the states within 0.1 eV of the edge.", "The remaining notes are on the crystal's structure and ground state.", "The ground state's two gaps alone don't show whether spin–orbit coupling has inverted the bands.", "With spin–orbit coupling a gap in r²SCAN is usually too narrow, unless the bands are inverted, so it needn't be nearer the real one than the gap without."], "caution": "Some of these results are doubtful; see the notes after them.", "values": {"electron_mass_mₑ": 0.2, "electron_density_of_states_mass_mₑ": 0.8, "effective_density_of_conduction_states_at_300_K_per_cm3": 1.8e+19, "conduction_bottom_at": "L", "distance_to_the_next_conduction_band_eV": 0.06, "hole_mass_mₑ": 0.09, "hole_density_of_states_mass_mₑ": 0.24, "effective_density_of_valence_states_at_300_K_per_cm3": 2.9e+18, "valence_top_at": "L", "distance_to_the_next_valence_band_eV": 0.94}, "structure": {"cell": {"a": 7.047}, "sites": [["Li", "8c", 0.25, 0.25, 0.25], ["Tl", "4a", 0, 0, 0], ["Sb", "4b", 0.5, 0.5, 0.5]], "relaxed_in": "r²SCAN", "starting_structure": "a calculated one from the Alexandria database"}, "ground_state": {"method": "r²SCAN", "program": "dft", "energy_above_hull_meV_per_atom": 39, "magnetic_order": "none"}, "notes_on_the_results": {"notes": ["Spin–orbit coupling, which is left out, takes much of HSE06's gap, so the real masses may be far from these, and even several times lighter.", "Spin–orbit coupling may invert these bands, which would make these masses false.", "The remaining notes are on the crystal's structure and ground state.", "Without spin–orbit coupling, a narrow gap in r²SCAN of a compound of Sb, Te, Hg or Tl can be too wide as well as too narrow."]}, "run_times": {"this_property": ["r²SCAN single point with band energies, 6 runs (4 atoms, 5×5×5 k-mesh): from 5 s (bands at 35 k-points) to 15 s (bands at 320 k-points) on 4 vCPUs (Intel Xeon), summing to 57 s.", "BoltzTraP2, band interpolation and Boltzmann transport (4 atoms, 4 bands, 667 irreducible k-points): 52 s on 4 vCPUs (Intel Xeon).", "Together these used 7.3 vCPU-minutes."]}}